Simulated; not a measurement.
{"material": "amorphous SiO₂/largely crystalline HfO₂ with an oxide layer of 50% Ga and 50% Ti", "family": "dipole layers between amorphous silica and largely crystalline hafnia", "design": {"dopant": "Ga", "codopant": "Ti", "share": 50}, "added_cations_1e14_per_cm2": {"Ga": 3.63, "Ti": 3.63}, "method": "Learned potentials made this structure. NEP89 quenched the two films, and PET-MAD relaxed them, and then, with every mass set to 25 u, melted the middle of the stack at 5000 K, held it at 3200 K for 4.5 ps, cooled it to 1400 K in 9 ps and then to 100 K, and relaxed it. r²SCAN at 500 eV (PAW, Γ point, dipole correction) then relaxed it for up to 12 steps, towards 0.12 eV/Å. Atoms tagged 0 stayed where the potentials put them, and those tagged 2 moved as one body. The undoped stacks' and crystalline oxides' values were calculated beforehand in the DFT code, with the same PAW files. A threshold shift is the vacuum step of a blank, which is the same stack with a layer of HfO₂, less this stack's.", "check_against_measurements": "This method missed its check: for six elements, differences between mean shifts were 0.32 V off, where 0.25 was allowed and predicting no change gives 0.44. That supports a large change's direction, and not its size. The other quantities are unchecked. No measured shift was compared for Ga. Measured with Ti alone, in other stacks: about +0.25 V for 1 nm of its oxide (Maeng et al., Applied Physics Letters 96, 082905, 2010).", "limits": "There is no silicon channel, gate metal or fixed charge, and the layer was put at the interface by hand. The potentials have no explicit long-range electrostatics. PET-MAD's energies favour large dipoles more than r²SCAN's do, so it probably exaggerates differences between layers. The slab's free faces can set its gap. The melt's height is fixed by an assumed volume for each oxide, which the added thickness mostly repeats.", "note": "This is one small glass. Its step scatters from glass to glass by 0.6 to 1.2 V, depending on the layer, so only the mean of many is a prediction. A state's shares are as the DFT code divides it among the atoms, and another division would give other shares.", "zero_of_the_shifts": "The blank only adds HfO₂ to HfO₂, which should shift nothing, yet its vacuum step lies 0.26 ± 0.05 V from that of the stack with no layer, for an unknown cause. So the zero of these shifts is unsure by about that much, and those from the blank were mostly more negative than the measured ones.", "threshold_shift_of_all_cells_V": {"mean": 0.102, "standard_error": 0.063, "cells": 127, "mean_from_the_stack_with_no_layer": 0.364}, "r2SCAN": {"vacuum_step_hafnia_less_silica_eV": -1.667, "slab_gap_eV": 3.471, "highest_filled_state_shares": {"O": 0.95, "Si": 0.01, "Hf": 0.02, "Ti": 0.01, "Ga": 0.0}, "lowest_empty_state_shares": {"O": 0.18, "Si": 0.02, "Hf": 0.0, "Ti": 0.8, "Ga": 0.0}, "threshold_shift_V": 0.278, "largest_force_left_eV_per_angstrom": 0.079, "dopants": {"Ga": {"effective_coordination_number": 4.02, "oxygen_bond_angstrom": 1.854, "share_of_its_oxygens_on_Si": 0.42, "share_of_its_oxygens_on_Hf": 0.33}, "Ti": {"effective_coordination_number": 3.97, "oxygen_bond_angstrom": 1.849, "share_of_its_oxygens_on_Si": 0.53, "share_of_its_oxygens_on_Hf": 0.29}}, "Si_O_Si_bridges": 40, "oxygens_on_one_Si": 17, "O_O_bonds": 0}, "structure_from_the_learned_potentials": {"cell_angstrom": [10.5, 10.5, 29.0], "elements": "O O O Si O O Si Si O O O O O O Si O O Si Si O O O Si O O Si Si Si Si O O O Si Si O O O O O O O O O Si O Si O O O O O O Si Si Si O Si O Si O Si O O Si O Si Si O O O O O O O Hf O O O Hf O O O Hf O O O O Hf Hf Hf O Hf Hf Hf O Hf Hf O Hf O Hf Hf O O O Hf Hf O O O O O Hf O O O Hf O O O Hf Hf O Hf O Hf Hf O O O O O O O O O Hf O O O O O O O O O O O Ti O O Ga Ga O O O O Ga Ti Ti Ti Ga O O O O", "tags": "0010101110110011100001100000111101010111100011001100110001111111000011002121222112111212221121211121112122122111121222122221211111122211222212121111111111111111111111", "positions_angstrom": [[1.993, 1.491, 9.013], [4.124, 2.274, 7.616], [0.878, 1.888, 13.474], [9.264, 4.665, 6.092], [4.534, 6.068, 9.903], [5.684, 2.677, 5.585], [4.949, 9.795, 9.622], [10.15, 0.856, 13.268], [8.87, 9.449, 10.452], [8.797, 4.752, 7.646], [6.305, 9.428, 10.478], [1.039, 5.738, 9.792], [2.145, 7.383, 8.076], [10.11, 0.345, 8.768], [5.02, 4.538, 10.06], [6.192, 3.798, 14.049], [3.768, 3.585, 9.678], [0.971, 0.713, 8.006], [4.201, 2.12, 6.01], [4.209, 0.537, 5.648], [8.827, 8.846, 6.101], [2.883, 8.223, 15.093], [8.614, 0.048, 9.337], [0.707, 1.694, 6.723], [6.186, 9.282, 6.081], [2.077, 8.446, 6.843], [9.853, 7.606, 6.411], [4.667, 9.713, 6.469], [4.415, 0.819, 11.804], [6.708, 0.246, 16.677], [5.517, 1.764, 12.498], [6.462, 4.408, 9.278], [0.854, 7.152, 9.041], [6.064, 3.273, 12.542], [7.365, 2.613, 7.715], [2.001, 4.336, 12.099], [4.688, 10.034, 8.057], [2.839, 7.056, 11.81], [8.936, 3.45, 9.822], [0.497, 8.02, 10.532], [2.64, 0.294, 14.543], [10.065, 7.369, 8.038], [2.804, 2.816, 5.437], [7.881, 3.848, 8.633], [4.553, 0.754, 10.207], [6.662, 9.448, 15.691], [1.689, 9.894, 7.448], [1.978, 3.761, 7.714], [7.513, 3.321, 11.898], [0.041, 9.922, 12.531], [3.549, 8.567, 6.168], [7.71, 10.076, 8.105], [2.419, 1.516, 13.56], [8.481, 2.421, 11.009], [2.926, 2.761, 8.583], [8.186, 3.61, 5.419], [1.425, 3.113, 6.329], [3.944, 8.581, 10.016], [8.068, 6.734, 16.053], [1.393, 6.346, 13.782], [4.193, 7.267, 10.918], [6.448, 3.208, 18.378], [4.107, 5.765, 14.006], [9.884, 8.809, 11.501], [9.304, 6.249, 5.675], [7.235, 2.443, 6.093], [7.643, 9.903, 6.494], [7.726, 0.898, 5.802], [7.84, 1.248, 10.089], [9.35, 1.65, 12.107], [0.268, 4.088, 5.758], [0.856, 7.983, 5.86], [8.321, 4.745, 23.529], [7.025, 0.991, 19.31], [1.777, 2.992, 23.153], [9.104, 2.373, 17.49], [8.319, 1.246, 23.525], [0.306, 9.993, 21.768], [9.692, 8.242, 22.054], [4.233, 1.253, 19.881], [9.584, 0.726, 14.806], [0.304, 2.994, 21.766], [3.38, 9.795, 16.111], [3.961, 6.5, 17.91], [8.935, 6.817, 17.564], [3.028, 10.0, 21.57], [4.197, 8.185, 19.953], [1.778, 9.993, 23.155], [1.778, 6.492, 23.149], [7.028, 6.492, 23.157], [4.655, 4.331, 16.16], [2.517, 2.945, 19.635], [4.444, 8.245, 22.051], [2.81, 10.049, 19.456], [3.072, 8.245, 23.521], [8.409, 10.086, 19.412], [5.336, 8.022, 18.303], [9.53, 8.226, 19.832], [7.025, 2.992, 23.154], [6.309, 6.206, 19.066], [8.283, 2.807, 19.292], [8.2, 6.584, 19.409], [0.629, 1.244, 23.581], [6.703, 5.828, 16.564], [3.072, 4.742, 23.519], [9.692, 1.243, 22.054], [2.948, 2.855, 16.22], [5.881, 8.247, 23.581], [5.554, 2.992, 21.763], [3.753, 3.088, 18.074], [1.672, 1.178, 19.478], [1.223, 1.886, 16.621], [5.426, 1.313, 18.065], [3.03, 6.494, 21.565], [5.404, 7.41, 12.041], [5.556, 6.495, 21.767], [4.439, 1.242, 22.054], [0.631, 4.746, 23.579], [5.271, 8.66, 16.204], [8.28, 9.993, 21.57], [7.027, 9.993, 23.153], [9.69, 4.743, 22.054], [8.322, 8.243, 23.527], [5.212, 4.782, 18.084], [0.631, 8.24, 23.58], [2.672, 6.342, 19.47], [0.329, 8.336, 18.064], [7.084, 8.587, 19.071], [7.832, 8.359, 16.022], [3.241, 2.817, 14.158], [8.937, 4.709, 19.761], [8.278, 6.493, 21.571], [0.306, 6.492, 21.759], [5.88, 4.743, 23.578], [9.457, 1.287, 19.995], [1.57, 4.69, 19.404], [4.443, 4.743, 22.049], [5.878, 1.242, 23.58], [3.025, 2.989, 21.566], [3.071, 1.245, 23.529], [4.148, 4.779, 19.933], [8.276, 2.997, 21.569], [4.391, 9.919, 18.138], [5.558, 9.994, 21.761], [6.687, 9.572, 14.057], [1.804, 4.477, 15.529], [9.867, 5.387, 12.246], [4.632, 9.858, 12.471], [5.692, 5.275, 14.906], [1.893, 9.611, 17.488], [9.69, 10.086, 17.735], [2.593, 4.583, 13.801], [3.02, 7.295, 13.637], [9.504, 6.279, 15.192], [1.649, 8.181, 19.575], [4.191, 1.252, 16.378], [5.174, 4.275, 11.654], [8.865, 6.383, 13.361], [10.057, 1.161, 16.602], [1.04, 5.74, 11.664], [6.232, 8.998, 12.323], [0.844, 6.059, 15.584], [7.28, 6.371, 14.351], [2.918, 1.297, 12.058], [8.844, 7.958, 12.428], [1.158, 6.813, 17.194]]}, "structure_after_r2SCAN": {"cell_angstrom": [10.5, 10.5, 29.0], "elements": "O O O Si O O Si Si O O O O O O Si O O Si Si O O O Si O O Si Si Si Si O O O Si Si O O O O O O O O O Si O Si O O O O O O Si Si Si O Si O Si O Si O O Si O Si Si O O O O O O O Hf O O O Hf O O O Hf O O O O Hf Hf Hf O Hf Hf Hf O Hf Hf O Hf O Hf Hf O O O Hf Hf O O O O O Hf O O O Hf O O O Hf Hf O Hf O Hf Hf O O O O O O O O O Hf O O O O O O O O O O O Ti O O Ga Ga O O O O Ga Ti Ti Ti Ga O O O O", "tags": "0010101110110011100001100000111101010111100011001100110001111111000011002121222112111212221121211121112122122111121222122221211111122211222212121111111111111111111111", "positions_angstrom": [[1.993, 1.491, 9.013], [4.124, 2.274, 7.616], [0.936, 1.853, 13.349], [9.264, 4.665, 6.092], [4.55, 6.065, 9.821], [5.684, 2.677, 5.585], [4.979, 9.752, 9.599], [10.201, 0.816, 13.214], [8.869, 9.428, 10.467], [8.797, 4.752, 7.646], [6.33, 9.285, 10.404], [0.998, 5.717, 9.758], [2.145, 7.383, 8.076], [10.11, 0.345, 8.768], [5.029, 4.536, 10.03], [6.248, 3.762, 14.01], [3.778, 3.573, 9.679], [0.971, 0.713, 8.006], [4.201, 2.12, 6.01], [4.209, 0.537, 5.648], [8.827, 8.846, 6.101], [3.007, 8.146, 14.925], [8.62, 0.027, 9.34], [0.707, 1.694, 6.723], [6.186, 9.282, 6.081], [2.077, 8.446, 6.843], [9.853, 7.606, 6.411], [4.667, 9.713, 6.469], [4.51, 0.779, 11.772], [6.877, 0.079, 16.567], [5.552, 1.778, 12.46], [6.48, 4.417, 9.274], [0.854, 7.152, 9.041], [6.097, 3.278, 12.491], [7.365, 2.613, 7.715], [2.029, 4.186, 11.977], [4.688, 10.034, 8.057], [2.808, 6.946, 11.7], [8.959, 3.407, 9.788], [0.554, 8.068, 10.452], [2.608, 0.239, 14.525], [10.065, 7.369, 8.038], [2.804, 2.816, 5.437], [7.881, 3.848, 8.633], [4.702, 0.731, 10.188], [6.829, 9.301, 15.559], [1.689, 9.894, 7.448], [1.978, 3.761, 7.714], [7.543, 3.342, 11.848], [0.079, 9.885, 12.484], [3.549, 8.567, 6.168], [7.71, 10.076, 8.105], [2.454, 1.401, 13.459], [8.5, 2.398, 10.99], [2.926, 2.761, 8.583], [8.186, 3.61, 5.419], [1.425, 3.113, 6.329], [3.914, 8.596, 10.025], [8.126, 6.577, 15.923], [1.384, 6.206, 13.674], [4.171, 7.236, 10.851], [6.622, 3.029, 18.196], [4.088, 5.634, 13.898], [9.939, 8.769, 11.454], [9.304, 6.249, 5.675], [7.235, 2.443, 6.093], [7.643, 9.903, 6.494], [7.726, 0.898, 5.802], [7.834, 1.218, 10.1], [9.33, 1.615, 12.114], [0.268, 4.088, 5.758], [0.856, 7.983, 5.86], [8.464, 4.524, 23.385], [7.16, 0.807, 19.185], [1.92, 2.771, 23.009], [9.27, 2.234, 17.385], [8.462, 1.024, 23.38], [0.448, 9.772, 21.624], [9.835, 8.021, 21.91], [4.383, 1.039, 19.746], [9.716, 0.662, 14.771], [0.446, 2.773, 21.622], [3.516, 9.668, 15.97], [4.088, 6.31, 17.785], [8.986, 6.562, 17.412], [3.171, 9.779, 21.426], [4.368, 7.994, 19.802], [1.92, 9.772, 23.011], [1.921, 6.27, 23.005], [7.171, 6.271, 23.013], [4.694, 4.223, 16.046], [2.683, 2.703, 19.482], [4.587, 8.024, 21.907], [2.984, 9.833, 19.319], [3.215, 8.024, 23.377], [8.536, 9.885, 19.264], [5.49, 7.814, 18.128], [9.678, 8.023, 19.677], [7.167, 2.771, 23.01], [6.449, 5.985, 18.952], [8.421, 2.61, 19.168], [8.335, 6.374, 19.271], [0.772, 1.023, 23.437], [6.696, 5.778, 16.44], [3.215, 4.521, 23.375], [9.834, 1.022, 21.91], [3.112, 2.688, 16.082], [6.023, 8.025, 23.437], [5.696, 2.771, 21.619], [3.955, 2.838, 17.937], [1.829, 0.944, 19.39], [1.404, 1.757, 16.631], [5.584, 1.132, 17.912], [3.173, 6.273, 21.421], [5.354, 7.35, 12.009], [5.699, 6.274, 21.623], [4.582, 1.021, 21.91], [0.774, 4.525, 23.435], [5.428, 8.509, 16.024], [8.422, 9.772, 21.426], [7.17, 9.772, 23.009], [9.832, 4.522, 21.91], [8.465, 8.022, 23.383], [5.349, 4.578, 17.958], [0.774, 8.019, 23.436], [2.826, 6.125, 19.346], [0.501, 8.178, 17.929], [7.221, 8.374, 18.925], [7.997, 8.211, 15.895], [3.34, 2.683, 14.009], [9.096, 4.503, 19.644], [8.421, 6.272, 21.427], [0.449, 6.271, 21.615], [6.022, 4.522, 23.434], [9.592, 1.071, 19.854], [1.749, 4.465, 19.225], [4.586, 4.522, 21.905], [6.021, 1.021, 23.436], [3.168, 2.768, 21.422], [3.213, 1.024, 23.385], [4.3, 4.556, 19.793], [8.418, 2.776, 21.425], [4.546, 9.731, 17.975], [5.701, 9.773, 21.617], [6.889, 9.469, 13.933], [1.845, 4.263, 15.389], [9.871, 5.176, 12.151], [4.777, 9.84, 12.466], [5.689, 5.247, 14.8], [2.052, 9.441, 17.37], [9.844, 9.912, 17.616], [2.63, 4.412, 13.675], [3.01, 7.149, 13.52], [9.498, 6.007, 15.054], [1.809, 7.954, 19.43], [4.388, 1.094, 16.181], [5.196, 4.293, 11.628], [8.882, 6.213, 13.235], [10.244, 1.018, 16.55], [1.04, 5.586, 11.607], [6.296, 8.886, 12.247], [0.824, 5.801, 15.45], [7.287, 6.3, 14.214], [2.966, 1.117, 11.976], [8.994, 7.808, 12.356], [1.214, 6.662, 16.981]]}, "run_times": ["melt and quench of 2 cells with the learned potential PET-MAD, 64 runs (166 atoms): 3,446 to 5,649 s each on 4 vCPUs (AMD EPYC).", "r²SCAN relaxation, 128 runs (166 atoms): 92 to 744 s each on 16 vCPUs (AMD EPYC, Intel Xeon).", "HSE06 single point, 4 runs (166 atoms): 446 to 1,304 s each on 16 vCPUs (AMD EPYC, Intel Xeon)."]}